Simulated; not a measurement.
{"formula": "C6H5AgN2S", "space_group": "P2_12_12_1", "property": "Bader charges", "method": {"name": "r²SCAN+rVV10, with Bader's analysis of the density", "program": "our DFT code", "known_error": "In our tests on over 100 crystals, our DFT code's and VASP's mean charges of an element differed by 0.01 e in the median, and by about 0.3 e at most, in perchlorates, where our DFT code's match a calculation with all the electrons."}, "notes": ["Sites are numbered by element in the order of the structure's list, and are given only where an element's atoms differ by 0.05 e or more.", "A Bader charge is not an oxidation state: in a salt it's usually smaller, and in an alloy it also counts how the atoms share the space.", "Our own script averages the atoms' charges, and gives any maximum of the density on a bond between two like atoms of a non-metal or metalloid to those atoms.", "The remaining notes are on the crystal's structure and ground state.", "r²SCAN+rVV10 puts Cu's and Ag's filled d levels too high, so such a compound's gap is typically 0.6 to 1.1 eV too narrow, and can close."], "values": {"mean_charges_e": {"Ag": 0.57, "C": 0.26, "N": -1.34, "H": 0.08, "S": 0.17}, "charges_of_unlike_sites_e": {"C1": -0.03, "C2": 0.53, "C3": -0.03, "C4": 0.52, "C5": 0.57, "C6": -0.03, "N1": -1.37, "N2": -1.31}, "mean_basin_volumes_Å3": {"Ag": 22.6, "C": 11.0, "N": 17.8, "H": 6.6, "S": 25.6}}, "structure": {"cell": {"a": 3.853, "b": 10.868, "c": 17.495}, "sites": [["Ag", "4a", 0.1868, 0.22, 0.2719], ["C", "4a", 0.1061, 0.9101, 0.4469], ["C", "4a", 0.1018, 0.9796, 0.3803], ["C", "4a", 0.1126, 0.9215, 0.0091], ["C", "4a", 0.1274, 0.8584, 0.9403], ["C", "4a", 0.212, 0.4825, 0.8127], ["C", "4a", 0.2511, 0.9603, 0.5124], ["N", "4a", 0.2148, 0.5901, 0.8094], ["N", "4a", 0.2315, 0.0939, 0.3769], ["H", "4a", -0.0041, 0.8183, 0.4467], ["H", "4a", -0.0106, 0.9438, 0.3279], ["H", "4a", -0.0038, 0.8796, 0.0591], ["H", "4a", 0.0231, 0.766, 0.9349], ["H", "4a", 0.2575, 0.9087, 0.5654], ["S", "4a", 0.2066, 0.3316, 0.8208]], "relaxed_in": "r²SCAN+rVV10", "starting_structure": "a measured one from the Crystallography Open Database"}, "ground_state": {"method": "r²SCAN+rVV10", "program": "our DFT code", "energy_above_hull_meV_per_atom": 253, "magnetic_order": "none"}, "notes_on_the_results": {"notes": ["The remaining notes are on the crystal's structure and ground state.", "Its volume ends 7% smaller than in the measured structure from which it began. The calculation leaves out thermal and zero-point expansion."]}, "run_times": {"this_property": ["Our DFT code, r²SCAN+rVV10 single point with Bader charges (60 atoms, 60 k-points): 43 s on 16 vCPUs (AMD EPYC)."]}}